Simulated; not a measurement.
{"formula": "Ba2GeS3F2", "space_group": "Pnma", "property": "band gap under pressure", "method": {"name": "r²SCAN, from cells of slightly less and more volume with the shape and atoms relaxed, at 0 K", "program": "dft", "known_error": "In our tests of r²SCAN on nine mostly stiff crystals without moments, the gap's dE/d ln V was on average 1.0 eV from the measured one and its dE/dP 7 meV per GPa, though a soft crystal's error per GPa can be many times that."}, "notes": ["The remaining notes are on the crystal's structure and ground state.", "The gap in r²SCAN is typically 20 to 30% too narrow, by our tests."], "caution": "Some of these results are doubtful; see the notes after them.", "structure": {"cell": {"a": 6.12, "b": 18.855, "c": 6.389}, "sites": [["Ba", "8d", 0.2467, 0.0786, 0.0035], ["Ge", "4c", 0.3378, 0.25, 0.4035], ["S", "4c", 0.2163, 0.25, 0.0664], ["S", "8d", 0.2451, 0.1458, 0.5197], ["F", "8d", 0.0011, 0.0014, 0.7472]], "relaxed_in": "r²SCAN", "starting_structure": "a guess, made by putting other elements into another crystal's structure, and relaxing or resizing it with learned potentials"}, "values": {"gap_slope_with_pressure_meV_per_GPa": 0.3, "gap_slope_with_log_volume_eV": -0.01, "least_direct_gap_slope_with_log_volume_eV": -1.48, "hydrostatic_bulk_modulus_GPa": 44.4}, "ground_state": {"method": "r²SCAN", "program": "dft", "energy_above_hull_meV_per_atom": 0, "band_gap_eV": 3.07, "magnetic_order": "none"}, "notes_on_the_results": {"notes": ["With 2% less and more volume (steps of 0.02 in ln V), and the shape and atoms relaxed, the pressure changes by +0.93 and −0.85 GPa, which is a bulk modulus of 44.4 GPa. Each 1% of volume changes a by 0.32%, b by 0.16% and c by 0.52%.", "The r²SCAN gap changes by 0 meV when squeezed and by −1 meV when stretched, so dE/d ln V is −0.01 eV and dE/dP is 0.3 meV per GPa.", "The least direct gap changes by +29 meV when squeezed and by −31 meV when stretched, so its dE/d ln V is −1.48 eV and its dE/dP is 33.4 meV per GPa.", "A slope of under 1 eV in the volume is within the method's error, so even its sign is unsure."]}, "run_times": {"this_property": ["r²SCAN relaxation in a fixed cell, 6 runs (32 atoms, 60 k-points): from 20 s (3 steps) to 49 s (6 steps) on 16 vCPUs (AMD EPYC), summing to 3.6 min.", "r²SCAN single point with band energies, 3 runs (32 atoms, 12 k-points): from 14 s (bands at 28 k-points) to 27 s (bands at 27 k-points) on 16 vCPUs (AMD EPYC), summing to 57 s.", "Together these used 72 vCPU-minutes."]}}